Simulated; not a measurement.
{"material": "amorphous Si₈₀Al₂₀ oxynitride with 73% N", "family": "silicate glasses and oxynitrides", "design": {"base": "Si", "second": "Al", "second_percent": 20, "third": null, "third_percent": 0, "fourth": null, "fourth_percent": 0, "nitrogen": 73}, "nominal_atomic_percent": {"Al": 8.36, "N": 42.48, "O": 15.71, "Si": 33.45}, "method": "One cell of this glass, which learned potentials quenched from the melt and DFT then relaxed. One cell's values scatter about the glass's. Springs kept the hot anions from pairing. So fast a quench leaves more disorder than a real glass has, and the composition may really crystallise or unmix. VASP then calculated the cells in r²SCAN+rVV10 at one k-point, without spin. A cell counts as relaxed if no force is over 0.15 eV/Å. A learned potential proposes how the ions follow a strain or a field, and directions in which it slides are pinned. That can leave one cell's modulus a fifth too high. The moduli are Voigt's averages, an upper bound. Neighbours are counted within 1.32 times the cation's usual distance to its three nearest anions, and their means are over the cations. The mean bond length averages each kind of bond's median. The formation energy is from the elements' crystals and molecules, whose runs had their own cutoff and k-meshes, with no correction. The electrons' responses are plain r²SCAN's. The spectrum is of independent electrons on a finer mesh, with the empty bands raised by HSE06's shift. Tauc's line is fitted where α is 30,000 to 200,000 per cm, and no gap is given where it ends well below the cells' lowest transitions. The index is at 633 nm, from ε∞ in a finite field, with that spectrum's dispersion.", "check_against_measurements": {"summary": "Against measurements on dense films and bulk glasses of oxides and oxynitrides, this method's mean error, and its root-mean-square error in a change, were: density 1% low and 5% (45 cases); Young's modulus 18% low and 21% (29 cases); index 1% high and 3% (34 cases); dielectric constant κ 3% low and 37% (76 cases); Tauc gap 13% low and 23% (31 cases, and 1 with no value). Over amorphous materials of all sorts, they were 1% high and 2% for 50 bond lengths, and 1% high and 13% for 53 coordination numbers. No formation energy or thermal conductivity was compared.", "properties": {"density": {"bar": "met", "least_change_taken_as_resolved": "12%"}, "Young's modulus": {"bar": "missed, with an error in a change of 21% (23% among films), against a bar of 11% and 64% for predicting no change", "least_change_taken_as_resolved": "26%"}, "refractive index": {"bar": "missed, with an error in a change of 4.1% among films, against a bar of 3.5% and 19% for predicting no change", "least_change_taken_as_resolved": "7%"}, "dielectric constant κ": {"bar": "missed, with an error in a change of 37% (45% among films), against a bar of 15% and 90% for predicting no change", "least_change_taken_as_resolved": "45%"}, "Tauc gap": {"bar": "missed, with an error in a change of 23%, against a bar of 9% and 39% for predicting no change", "least_change_taken_as_resolved": "26%"}, "mean bond length": {"bar": "missed, with an error in a change of 2.7% among films, against a bar of 2% and 22% for predicting no change", "least_change_taken_as_resolved": "4%"}, "mean coordination number": {"bar": "missed, with an error in a change of 13% (15% among films), against a bar of 10% and 69% for predicting no change", "least_change_taken_as_resolved": "17%"}}}, "atoms_in_the_cell": {"Al": 9, "N": 43, "O": 17, "Si": 34}, "density_g_per_cm3": 2.991, "youngs_modulus_gpa": 219.581, "mean_coordination": 4.116, "mean_bond_length_angstrom": 1.76, "formation_energy_ev_per_atom": -1.591, "static_dielectric_constant": 7.9, "refractive_index": 1.919, "tauc_gap_ev": 4.89, "bulk_modulus_gpa": 139.02, "shear_modulus_gpa": 88.773, "electronic_dielectric_constant": 3.592, "hse06_gap_between_levels_at_gamma_ev": 4.117, "failures": [], "structure_from_the_learned_potential": {"cubic_cell_side_angstrom": 10.495, "positions_angstrom": {"Al": [[6.879, 4.325, 7.02], [5.423, 0.101, 10.459], [6.094, 4.606, 3.603], [2.17, 5.974, 9.454], [8.56, 7.169, 8.184], [7.265, 8.07, 4.452], [8.126, 2.602, 2.614], [10.319, 8.646, 2.682], [4.698, 8.225, 5.21]], "N": [[8.614, 0.894, 2.336], [9.075, 2.464, 4.281], [5.128, 1.89, 0.052], [2.557, 10.478, 1.648], [9.566, 7.584, 9.587], [3.128, 2.313, 6.829], [8.336, 1.26, 7.389], [0.981, 2.022, 2.988], [0.759, 5.806, 0.203], [6.286, 2.845, 8.048], [9.152, 7.747, 4.186], [9.707, 5.287, 4.528], [9.05, 6.754, 1.75], [2.568, 7.283, 8.107], [6.226, 6.677, 0.626], [1.492, 7.74, 2.271], [1.475, 0.027, 6.248], [5.824, 9.253, 4.275], [9.714, 9.405, 1.094], [1.838, 4.762, 2.557], [0.088, 10.095, 3.9], [5.259, 7.972, 8.367], [4.139, 3.959, 4.581], [7.068, 6.321, 3.329], [3.876, 9.792, 9.641], [0.923, 7.868, 5.645], [3.55, 6.804, 5.29], [4.39, 8.243, 2.037], [6.376, 7.758, 6.174], [6.362, 3.106, 2.542], [7.077, 6.038, 8.282], [1.867, 1.211, 9.175], [9.547, 3.605, 1.691], [5.116, 5.186, 6.838], [0.642, 2.506, 7.139], [3.647, 2.609, 2.285], [9.96, 2.903, 9.354], [8.742, 3.89, 6.871], [3.39, 1.1, 4.411], [8.474, 5.148, 10.217], [3.225, 6.271, 0.462], [7.213, 8.856, 2.136], [3.567, 9.101, 6.519]], "O": [[5.736, 4.433, 10.042], [2.277, 4.896, 6.314], [9.422, 9.585, 6.316], [7.829, 8.934, 8.039], [1.405, 9.151, 10.061], [1.489, 2.996, 0.62], [4.587, 5.359, 2.524], [7.615, 2.668, 10.475], [5.957, 0.036, 7.441], [5.332, 0.337, 1.932], [1.979, 4.111, 8.767], [7.145, 4.314, 5.086], [9.916, 10.181, 8.914], [9.34, 6.677, 6.794], [2.928, 9.166, 4.052], [5.715, 1.886, 5.714], [7.17, 10.307, 0.013]], "Si": [[5.637, 9.355, 2.642], [4.61, 6.66, 1.299], [6.296, 8.963, 7.441], [2.77, 8.864, 2.408], [4.15, 2.311, 5.39], [2.414, 10.414, 10.318], [8.963, 3.554, 0.085], [5.217, 2.126, 1.758], [8.845, 6.202, 3.372], [5.754, 6.62, 7.392], [7.346, 7.203, 1.791], [6.85, 5.585, 9.936], [3.415, 4.18, 2.931], [10.272, 9.05, 10.065], [6.6, 1.526, 7.089], [1.794, 6.21, 1.499], [2.901, 10.227, 5.312], [10.038, 6.829, 5.4], [0.3, 9.527, 5.472], [6.162, 2.89, 9.712], [8.191, 10.121, 1.307], [9.662, 6.3, 0.186], [2.566, 1.355, 2.801], [1.989, 3.577, 7.16], [3.693, 8.611, 8.396], [1.796, 1.227, 7.395], [9.468, 2.645, 7.699], [1.145, 2.746, 9.593], [8.894, 10.202, 7.701], [2.447, 7.586, 6.384], [0.73, 3.434, 2.017], [9.965, 1.172, 3.454], [8.828, 3.866, 5.174], [3.83, 5.229, 5.754]]}}, "structure_relaxed_by_dft": {"cubic_cell_side_angstrom": 10.478, "positions_angstrom": {"Al": [[6.859, 4.308, 7.009], [5.415, 0.106, 10.433], [6.083, 4.606, 3.596], [2.163, 5.966, 9.432], [8.554, 7.145, 8.168], [7.255, 8.059, 4.438], [8.107, 2.599, 2.627], [10.297, 8.628, 2.689], [4.688, 8.212, 5.178]], "N": [[8.592, 0.893, 2.343], [9.057, 2.452, 4.291], [5.1, 1.892, 0.049], [2.552, 10.464, 1.644], [9.538, 7.579, 9.582], [3.119, 2.321, 6.802], [8.315, 1.256, 7.381], [0.975, 2.019, 2.996], [0.759, 5.794, 0.198], [6.247, 2.829, 8.022], [9.139, 7.739, 4.188], [9.688, 5.28, 4.526], [9.043, 6.743, 1.752], [2.567, 7.268, 8.091], [6.218, 6.669, 0.614], [1.484, 7.727, 2.277], [1.491, 0.02, 6.251], [5.825, 9.249, 4.269], [9.709, 9.401, 1.101], [1.829, 4.761, 2.562], [0.1, 10.081, 3.898], [5.257, 7.944, 8.359], [4.134, 3.951, 4.569], [7.058, 6.313, 3.319], [3.88, 9.777, 9.626], [0.933, 7.858, 5.622], [3.546, 6.788, 5.255], [4.383, 8.237, 2.031], [6.366, 7.73, 6.15], [6.351, 3.106, 2.544], [7.074, 6.007, 8.249], [1.875, 1.214, 9.167], [9.518, 3.596, 1.701], [5.088, 5.168, 6.838], [0.635, 2.503, 7.126], [3.638, 2.615, 2.28], [9.945, 2.889, 9.353], [8.719, 3.88, 6.873], [3.388, 1.098, 4.397], [8.462, 5.14, 10.197], [3.217, 6.263, 0.459], [7.207, 8.84, 2.128], [3.576, 9.074, 6.507]], "O": [[5.709, 4.436, 10.008], [2.251, 4.893, 6.286], [9.421, 9.57, 6.312], [7.821, 8.906, 8.013], [1.41, 9.13, 10.038], [1.481, 2.998, 0.636], [4.58, 5.367, 2.525], [7.587, 2.67, 10.441], [5.944, 0.023, 7.411], [5.336, 0.351, 1.935], [1.973, 4.11, 8.755], [7.127, 4.317, 5.078], [9.897, 10.173, 8.905], [9.393, 6.642, 6.815], [2.94, 9.145, 4.048], [5.709, 1.879, 5.688], [7.159, 10.285, 0.001]], "Si": [[5.632, 9.349, 2.636], [4.602, 6.657, 1.293], [6.283, 8.933, 7.418], [2.763, 8.851, 2.404], [4.144, 2.308, 5.372], [2.416, 10.4, 10.299], [8.941, 3.544, 0.094], [5.206, 2.13, 1.754], [8.831, 6.196, 3.373], [5.741, 6.6, 7.377], [7.338, 7.192, 1.776], [6.839, 5.574, 9.907], [3.405, 4.181, 2.928], [10.257, 9.042, 10.054], [6.586, 1.516, 7.067], [1.789, 6.2, 1.498], [2.908, 10.208, 5.305], [10.035, 6.819, 5.394], [0.314, 9.517, 5.468], [6.127, 2.889, 9.685], [8.182, 10.11, 1.304], [9.647, 6.289, 0.187], [2.559, 1.356, 2.793], [1.981, 3.576, 7.145], [3.695, 8.592, 8.386], [1.8, 1.229, 7.389], [9.448, 2.638, 7.7], [1.149, 2.744, 9.592], [8.877, 10.185, 7.691], [2.45, 7.563, 6.367], [0.719, 3.432, 2.032], [9.947, 1.165, 3.458], [8.813, 3.857, 5.179], [3.815, 5.219, 5.74]]}}, "run_times": ["melt and quench on the learned potential PET-MAD-S 1.6 (with VASP's single points, to correct its pressure), 6 runs (98 to 103 atoms): 2,912 to 7,183 s each on 4 vCPUs (AMD EPYC, Intel Xeon).", "r²SCAN+rVV10 relaxation in VASP, 6 runs (98 to 103 atoms): 190 to 363 s each on 16 vCPUs (AMD EPYC, Intel Xeon).", "r²SCAN response to a field in VASP, 4 runs (98 to 103 atoms): 586 to 820 s each on 16 vCPUs (AMD EPYC, Intel Xeon).", "r²SCAN+rVV10 force constants in VASP, 4 runs (98 to 103 atoms): 353 to 515 s each on 16 vCPUs (AMD EPYC, Intel Xeon).", "r²SCAN+rVV10 elastic constants in VASP, 6 runs (98 to 103 atoms): 376 to 889 s each on 16 vCPUs (AMD EPYC).", "HSE06 levels in VASP, 4 runs (98 to 103 atoms): 113 to 161 s each on 16 vCPUs (AMD EPYC).", "r²SCAN optical spectrum in VASP, 4 runs (98 to 103 atoms): 406 to 775 s each on 16 vCPUs (AMD EPYC, Intel Xeon)."]}